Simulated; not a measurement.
{"formula": "CaFeHf2N4", "space_group": "Cmcm", "property": "relaxed structure and formation energy", "method": {"name": "r²SCAN", "program": "dft", "known_error": "On magnetic metals in our tests, it missed measured formation enthalpies by 0.08 eV per atom and volumes by 2% on average. Its competing phases and elements may have used any of our builds. Put on one zero, their energies agreed within 0.13 meV per atom in nine of ten, but about one magnetic run in fifty ended in another state."}, "notes": ["A learned potential took the relaxation's first steps, and DFT finished it. No distortion of lower symmetry was looked for, except any that an order of spins or orbitals brings, so the crystal may be unstable against one.", "The values with spin–orbit coupling rest on a further run, with no atom moved and the spins started along c. All the others leave it out.", "The hull is built from a list of measured and predicted phases of these elements, in the same method. Most of those were relaxed by a learned potential and then loosely by DFT, which in a few left the potential's cell as it was.", "In our tests the cohesive energies of 22 transition metals missed by 0.4 eV per atom on average, and a compound carries its elements' errors in proportion.", "The states at the Fermi level are averaged over about 0.1 eV.", "A label such as N1 counts that element's sites, in the structure's order.", "Our list of phases has no other structure of this formula, so none was compared.", "r²SCAN can give a metal moments that are too large, or that the real one lacks, and can choose the wrong order."], "caution": "Some of these results are doubtful; see the notes after them.", "values": {"formation_energy_eV_per_atom": -1.419, "energy_above_hull_meV_per_atom": 69, "cohesive_energy_eV_per_atom": 6.25, "band_gap_eV": 0.0, "states_at_fermi_level_per_eV_per_atom": 0.22, "unenhanced_sommerfeld_coefficient_mJ_per_K2_per_mol_of_atoms": 0.51, "density_g_per_cm3": 8.6, "volume_Å3_per_atom": 12.29, "magnetic_order": "antiferromagnetic", "kind_of_order_is_decided_in_this_method": true, "net_moment_μB_per_formula_unit": 0.0, "formation_energy_with_spin_orbit_eV_per_atom": -1.416, "band_gap_with_spin_orbit_eV": 0.0, "states_at_fermi_level_with_spin_orbit_per_eV_per_atom": 0.22, "dimensions_of_bonding": 3, "is_polar": false, "nearest_neighbours_Å": {"Fe–N": 1.9, "Hf–N": 2.11, "Ca–N": 2.44}, "neighbours": {"Ca": "8 N (2 at 2.44, 4 at 2.68 and 2 at 3.01 Å) and 3 Fe (1 at 2.92 and 2 at 3.01 Å)", "Fe": "4 N (2 at 1.90 and 2 at 1.94 Å) and 4 Hf at 2.78 Å [FeN₄ tetrahedron]", "Hf": "6 N at 2.11 to 2.36 Å, 2 Fe at 2.78 Å and 5 Hf (1 at 3.09, 2 at 3.22 and 2 at 3.23 Å) [HfN₆ octahedron, uneven bonds, angles 85 to 98°]", "N1": "4 Hf at 2.23 Å and 2 Ca at 3.01 Å", "N2": "2 Fe at 1.94 Å (112° apart), 2 Hf at 2.36 Å and 2 Ca at 2.44 Å", "N3": "1 Fe at 1.90 Å, 3 Hf (1 at 2.11 and 2 at 2.26 Å) and 2 Ca at 2.68 Å"}, "shortest_distances_of_other_pairs_Å": {"Ca–Ca": 3.22, "Fe–Fe": 3.22, "Ca–Hf": 3.67}, "lowest_mixture_of_other_formulas": [{"formula": "CaHf4N6", "space_group": "Cmcm", "share_of_atoms": 0.458, "formation_energy_eV_per_atom": -1.866, "structure_is_from": "Alexandria"}, {"formula": "CaHfN2", "space_group": "R-3m", "share_of_atoms": 0.333, "formation_energy_eV_per_atom": -1.818, "structure_is_from": "the Materials Project"}, {"formula": "FeN", "space_group": "F-43m", "share_of_atoms": 0.155, "formation_energy_eV_per_atom": -0.15, "structure_is_from": "the Materials Project"}, {"formula": "Fe8N", "space_group": "I4/mmm", "share_of_atoms": 0.054, "formation_energy_eV_per_atom": -0.06, "structure_is_from": "the Materials Project"}], "energy_above_that_mixture_meV_per_atom": 69}, "structure": {"cell": {"a": 3.224, "b": 10.93, "c": 11.161}, "sites": [["Ca", "4c", 0, 0.1023, 0.25], ["Fe", "4c", 0, 0.8353, 0.25], ["Hf", "8f", 0, 0.3678, 0.0491], ["N", "4a", 0, 0, 0], ["N", "4c", 0, 0.4343, 0.25], ["N", "8f", 0, 0.2637, 0.6097]], "relaxed_in": "r²SCAN", "before_relaxation": {"source": "a calculated one from the Alexandria database", "space_group": "Cmcm", "cell": {"a": 3.207, "b": 10.937, "c": 11.108}, "sites": [["Ca", "4c", 0, 0.1083, 0.25], ["Fe", "4c", 0, 0.8421, 0.25], ["Hf", "8f", 0, 0.3668, 0.0476], ["N", "4a", 0, 0, 0], ["N", "4c", 0, 0.427, 0.25], ["N", "8f", 0, 0.2628, 0.6128]]}}, "notes_on_the_results": {"notes": ["Through its 8 N, Ca shares faces with 2 Ca, edges with 3 Fe and 10 Hf, and corners with 2 Ca, 2 Fe and 4 Hf. Through its 4 N, Fe shares edges with 3 Ca and 4 Hf, and corners with 2 Ca, 2 Fe (Fe–N–Fe 112°) and 2 Hf. Through its 6 N, Hf shares edges with 5 Ca, 2 Fe and 5 Hf, and corners with 2 Ca, 1 Fe and 3 Hf (Hf–N–Hf 144 to 180°).", "The formation energy is relative to fcc Ca, ferromagnetic bcc Fe, hcp Hf and N₂ molecules.", "In its magnetic order, a distortion strains the crystal by up to 0.3% and shifts atoms by up to 0.04 Å, which is averaged out in the structure that is given. Before that averaging, Fe has 4 N (2 at 1.90, 1 at 1.91 and 1 at 1.97 Å).", "It has no gap, as the valence and conduction bands overlap, by at least 0.45 eV.", "With spin–orbit coupling it has no gap, as the valence and conduction bands overlap by at least 0.45 eV. Without it there is none, as they overlap by at least 0.45 eV. The two overlaps come from different k-points, so a change in them needn't all be the coupling's.", "Without a U, r²SCAN may turn an insulating nitride with moments into a metal: in our tests HSE06 opened a gap of over 0.3 eV in 12 of 40 such metals."]}, "run_times": {"relaxation_and_ground_state": ["The learned potential PET-OMat, first guess at the structure, which DFT may not use (16 atoms): 9 s on 4 vCPUs (AMD EPYC).", "r²SCAN single point, 2 runs (16 atoms): 12 s (240 k-points, light settings) and 20 s (80 k-points, spin-polarised) on 4 vCPUs (AMD EPYC).", "r²SCAN single point, 21 runs (spin-polarised): from 10 s (16 atoms, 320 k-points, light settings) to 2.5 min (32 atoms, 240 k-points) on 16 vCPUs, summing to 20 min.", "r²SCAN relaxation, 5 runs (spin-polarised): from 40 s (16 atoms, 192 k-points, 8 steps) to 1.8 min (32 atoms, 100 k-points, 7 steps) on 16 vCPUs, summing to 5.4 min.", "r²SCAN single point with band energies, 3 runs (32 atoms, 240 k-points, spin-polarised): from 1.8 min (bands at 27 k-points) to 2.5 min (bands at 201 k-points) on 16 vCPUs (Intel Xeon), summing to 6.0 min.", "r²SCAN single point with density of states (32 atoms, 48 k-points, 384-point k-mesh for the density of states, spin-polarised): 1.9 min on 16 vCPUs (Intel Xeon).", "r²SCAN+SOC single point with density of states (32 atoms, 48 k-points, 384-point k-mesh for the density of states): 5.0 min on 16 vCPUs (Intel Xeon).", "r²SCAN+SOC single point with band energies (32 atoms, 48 k-points, bands at 13 k-points): 2.8 min on 16 vCPUs (Intel Xeon).", "Together these used 11 vCPU-hours."]}}